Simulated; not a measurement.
{"formula": "SrCu2SiS4", "space_group": "I-42m", "property": "dielectric response", "method": {"name": "r²SCAN perturbation theory, at 0 K", "program": "dft", "known_error": "In our tests against measurements, in r²SCAN, electronic permittivities over 5, in transition metals' compounds, were typically 16% too high (12 crystals), and static ones under 20 in those compounds were 13% off (10, mostly measured at room temperature)."}, "notes": ["Our six compounds of Cu had electronic permittivities 15 to 38% too high.", "The indices and the reflectance, at normal incidence, hold well below the gap and above the vibrations, and the polarisability is by Clausius and Mossotti's relation. A single permittivity is a mean over directions, and the single index and the reflectance follow from the mean electronic permittivity. The principal indices are listed lowest first, and the birefringence is their spread.", "Tensors have x along a and y in the plane of a and b, and a Born tensor is that of the atom at its site's listed position, with a row for each direction of the field.", "The listed frequencies are harmonic, at Γ and transverse, with each degenerate set given once. Stability away from Γ wasn't calculated.", "The static permittivity is for a cell that keeps its shape, so it leaves out any part from a piezoelectric strain.", "The remaining notes are on the crystal's structure and ground state.", "r²SCAN puts Cu's and Ag's filled d levels too high, so such a compound's gap is typically 0.6 to 1.1 eV too narrow, and can close."], "caution": "Some of these results are doubtful; see the notes after them.", "values": {"static_permittivity": 10.1, "electronic_permittivity": 6.3, "ionic_permittivity": 3.8, "refractive_index": 2.51, "principal_refractive_indices": [2.364, 2.58, 2.58], "birefringence": 0.216, "reflectance_below_the_gap": 0.185, "electronic_polarisability_Å3_per_formula_unit": 24.1, "static_permittivity_tensor": [[10.1, 0, 0], [0, 10.1, 0], [0, 0, 10.0]], "electronic_permittivity_tensor": [[6.66, 0, 0], [0, 6.66, 0], [0, 0, 5.59]], "born_charges_e": [{"site": "Sr", "mean": 2.64, "tensor": [[2.6, 0, 0], [0, 2.6, 0], [0, 0, 2.73]]}, {"site": "Cu", "mean": 0.84, "tensor": [[1.06, -0.02, 0], [0.02, 1.06, 0], [0, 0, 0.4]]}, {"site": "Si", "mean": 2.95, "tensor": [[2.68, 0, 0], [0, 2.68, 0], [0, 0, 3.48]]}, {"site": "S", "mean": -1.82, "tensor": [[-1.85, -0.47, 0.26], [-0.47, -1.85, 0.26], [0.29, 0.29, -1.76]]}], "infrared_active_frequencies_cm-1": [69, 87, 99, 134, 162, 196, 275, 289, 518, 521], "permittivity_that_each_adds": [0.02, 0.23, 0.0, 0.81, 1.39, 0.28, 0.23, 0.19, 0.24, 0.4], "other_optical_frequencies_cm-1": [57, 216, 233, 245, 406], "highest_polar_longitudinal_frequency_cm-1": 552}, "structure": {"cell": {"a": 6.21, "c": 8.189}, "sites": [["Sr", "2a", 0, 0, 0], ["Cu", "4d", 0, 0.5, 0.25], ["Si", "2b", 0, 0, 0.5], ["S", "8i", 0.1953, 0.1953, 0.3467]], "relaxed_in": "r²SCAN", "starting_structure": "a calculated one from the Alexandria database"}, "ground_state": {"method": "r²SCAN", "program": "dft", "energy_above_hull_meV_per_atom": 31, "magnetic_order": "none"}, "notes_on_the_results": {"notes": ["The k-mesh may be coarse for the vibrations. It wasn't refined further, since a small error in their forces would change the static permittivity by under 4%.", "Of the 3.80 that the ions add to the mean permittivity, 1.39 comes from the vibration at 162 cm⁻¹ (kinetic energy 42% S, 25% Cu, 17% Sr and 16% Si), 0.81 from that at 134 cm⁻¹ (47% S, 25% Cu, 17% Sr and 11% Si) and 0.40 from that at 521 cm⁻¹ (57% Si and 43% S). The lowest vibration that adds 0.1 or more is at 87 cm⁻¹ (57% Sr and 41% Cu), and adds 0.23. The polar vibrations' mean frequency, weighted by what each adds and taken over inverse squares, is 162 cm⁻¹.", "The lowest optical vibration's kinetic energy is 100% Cu, and the highest one's 57% Si and 43% S."]}, "run_times": {"this_property": ["r²SCAN DFPT Γ-point phonons, permittivity and Born charges with their ground state (8 atoms, 5×5×5 k-mesh, further k-points of its own for the field's response): 23 s on 16 vCPUs (AMD EPYC)."]}}